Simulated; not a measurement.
{"formula": "Sr2Au3Bi", "space_group": "Fmmm", "property": "relaxed structure and formation energy", "method": {"name": "r²SCAN", "program": "our DFT code", "known_error": "On alloys and other crystals with few anions or none in our tests, it missed measured formation enthalpies by 0.05 eV per atom and volumes by 1.5% on average. Its competing phases and elements may have used any of our builds. Put on one zero, their energies agreed within 0.13 meV per atom in nine of ten, but about one magnetic run in fifty ended in another state."}, "notes": ["A learned potential took the relaxation's first steps, and DFT finished it. No distortion of lower symmetry was looked for, except any that an order of spins or orbitals brings, so the crystal may be unstable against one.", "The values with spin–orbit coupling rest on a further run, with no atom moved. All the others leave it out. In our tests on six compounds, our DFT code and VASP differed by 0.01 eV per atom on average in the coupling's effect on the formation energy.", "The hull is built from a list of measured and predicted phases of these elements, in the same method. Most of those were relaxed by a learned potential and then loosely by DFT, which in a few left the potential's cell as it was.", "In our tests the cohesive energies of 22 transition metals missed by 0.4 eV per atom on average, and a compound carries its elements' errors in proportion.", "Without spin–orbit coupling, which lowers free atoms of Tl, Pb, Bi and Po, the cohesive energy is too high.", "The states at the Fermi level are averaged over about 0.1 eV.", "A label such as Sr1 counts that element's sites, in the structure's order.", "The formation energy is relative to fcc Sr (ferromagnetic in r²SCAN, unlike the real metal; the moments lower that metal by about 8 meV per Sr atom), fcc Au and rhombohedral Bi.", "Our list of phases has no other structure of this formula, so none was compared."], "values": {"formation_energy_eV_per_atom": -0.786, "energy_above_hull_meV_per_atom": 34, "cohesive_energy_eV_per_atom": 3.48, "band_gap_eV": 0.0, "states_at_fermi_level_per_eV_per_atom": 0.3, "unenhanced_sommerfeld_coefficient_mJ_per_K2_per_mol_of_atoms": 0.71, "density_g_per_cm3": 9.72, "volume_Å3_per_atom": 27.76, "magnetic_order": "none", "formation_energy_with_spin_orbit_eV_per_atom": -0.772, "band_gap_with_spin_orbit_eV": 0.0, "states_at_fermi_level_with_spin_orbit_per_eV_per_atom": 0.34, "dimensions_of_bonding": 3, "is_polar": false, "nearest_neighbours_Å": {"Au–Au": 2.74, "Au–Bi": 2.83, "Sr–Au": 3.34}, "neighbours": {"Sr1": "8 Au (4 at 3.48 and 4 at 3.49 Å), 4 Bi at 3.49 Å and 2 Sr at 4.11 Å", "Sr2": "10 Au (4 at 3.34, 2 at 3.37 and 4 at 3.57 Å), 2 Bi at 3.50 Å and 1 Sr at 3.87 Å", "Au1": "2 Au at 2.74 Å, 1 Bi at 2.87 Å and 6 Sr (2 at 3.37 and 4 at 3.48 Å)", "Au2": "2 Au at 2.74 Å, 1 Bi at 2.83 Å and 6 Sr (2 at 3.34, 2 at 3.49 and 2 at 3.57 Å)", "Bi": "3 Au (2 at 2.83 and 1 at 2.87 Å) and 6 Sr (4 at 3.49 and 2 at 3.50 Å)"}, "lowest_mixture_of_other_formulas": [{"formula": "SrAu2", "space_group": "Imma", "share_of_atoms": 0.5, "formation_energy_eV_per_atom": -0.793, "structure_is_from": "the Materials Project"}, {"formula": "SrAuBi", "space_group": "P6_3/mmc", "share_of_atoms": 0.5, "formation_energy_eV_per_atom": -0.846}], "energy_above_that_mixture_meV_per_atom": 34}, "structure": {"cell": {"a": 8.225, "b": 9.676, "c": 16.743}, "sites": [["Sr", "8f", 0.25, 0.25, 0.25], ["Sr", "8g", 0.235, 0, 0], ["Au", "8i", 0, 0, 0.1652], ["Au", "16m", 0, 0.2436, 0.0818], ["Bi", "8i", 0, 0, 0.3365]], "relaxed_in": "r²SCAN", "before_relaxation": {"source": "a calculated one from the Alexandria database", "space_group": "Fmmm", "cell": {"a": 8.264, "b": 9.827, "c": 16.849}, "sites": [["Sr", "8f", 0.25, 0.25, 0.25], ["Sr", "8g", 0.2342, 0, 0], ["Au", "8i", 0, 0, 0.1654], ["Au", "16m", 0, 0.2438, 0.0825], ["Bi", "8i", 0, 0, 0.3367]]}}, "notes_on_the_results": {"notes": ["The relaxed crystal is itself among the listed phases, one from Alexandria.", "No lower state came from starting with parallel spins."]}, "run_times": {"relaxation_and_ground_state": ["The learned potential PET-MAD, first guess at the structure, which DFT may not use (12 atoms): 13 s on 4 vCPUs (AMD EPYC).", "Our DFT code, r²SCAN single point, 3 runs (12 atoms): from 16 s (135 k-points, light settings) to 32 s (252 k-points) on 4 vCPUs (AMD EPYC), summing to 68 s.", "Our DFT code, r²SCAN single point, 2 runs (12 atoms, 135 k-points, spin-polarised, light settings): 11 to 13 s each on 16 vCPUs (AMD EPYC).", "Our DFT code, r²SCAN relaxation (12 atoms, 128 k-points, 5 steps): 13 s on 16 vCPUs (AMD EPYC).", "Our DFT code, r²SCAN single point with band energies (12 atoms, 128 k-points, bands at 137 k-points): 27 s on 16 vCPUs (AMD EPYC).", "Our DFT code, r²SCAN single point with density of states (12 atoms, 63 k-points, 504-point k-mesh for the density of states): 15 s on 16 vCPUs (AMD EPYC).", "Our DFT code, r²SCAN+SOC single point with density of states (12 atoms, 63 k-points, 504-point k-mesh for the density of states): 36 s on 16 vCPUs (AMD EPYC).", "Together these used 36 vCPU-minutes."]}}